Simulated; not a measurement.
{"formula": "IrAsTe", "space_group": "P2_13", "property": "Pockels effect", "method": {"name": "r²SCAN perturbation theory for χ⁽²⁾, the Raman tensors, the Born charges and the vibrations at Γ, in a clamped cell at 0 K and at low optical frequency", "program": "The DFT code, with our own scripts for combining those by Veithen, Gonze and Ghosez's formula", "known_error": "In our tests on three crystals whose gaps in r²SCAN are under 1.5 eV, CdSe's r was 0.9 times the measured one, GaAs's 1.4 times, and CuCl's had the wrong sign."}, "notes": ["r is in Voigt's notation, with x, y and z along a, b and c. Symmetry gives the entries that aren't listed, and all change sign in the inverted crystal.", "Each largest value is over all polarisations of the light and directions of the field. The field's sense, which isn't given, is the one that makes r positive, and its parts' signs follow that.", "A field E changes the refractive index n by −n³rE/2.", "A direction in square brackets is a lattice vector's.", "The values leave out spin–orbit coupling."], "caution": "The crystal's structure or ground state is in some doubt; see the notes after the results.", "values": {"largest_r_pm_per_V": 0.52, "largest_n3r_pm_per_V": 36.4, "largest_n3r_over_the_permittivity_along_the_field_pm_per_V": 1.68, "of_the_largest_r": {"light_polarised": "along [111]", "field": "along [111]", "electrons_part_pm_per_V": 0.47, "ions_part_pm_per_V": 0.04, "clamped_permittivity_along_the_field": 21.6, "vibrations_that_give_most": [{"frequency_cm-1": 231, "part_pm_per_V": 0.05, "kinetic_energy": "80% on As and 13% on Ir"}, {"frequency_cm-1": 202, "part_pm_per_V": 0.04, "kinetic_energy": "67% on Te and 28% on Ir"}, {"frequency_cm-1": 250, "part_pm_per_V": -0.04, "kinetic_energy": "74% on As and 25% on Te"}]}, "r_pm_per_V": {"r41": 0.45}, "electrons_parts_pm_per_V": {"r41": 0.41}, "ions_parts_pm_per_V": {"r41": 0.04}, "refractive_index": 4.13}, "structure": {"cell": {"a": 6.204}, "sites": [["Ir", "4a", 0.0111, 0.0111, 0.0111], ["As", "4a", 0.6221, 0.6221, 0.6221], ["Te", "4a", 0.3784, 0.3784, 0.3784]], "relaxed_in": "r²SCAN", "starting_structure": "a calculated one from the Materials Project"}, "ground_state": {"method": "r²SCAN", "program": "dft", "energy_above_hull_meV_per_atom": 0, "magnetic_order": "none"}, "notes_on_the_results": {"notes": ["The electrons' response keeps r²SCAN's own gap, which is about 1.3 eV on its k-mesh, though a mesh can miss the band edges. The cell is clamped, as above its acoustic resonances, so the part that a piezoelectric strain adds is left out.", "The product n³r is largest for about the same light and field as r.", "The ratio of n³r to the clamped permittivity along the field is largest for about the same light and field as r.", "The remaining notes are on the crystal's structure and ground state.", "Without spin–orbit coupling, a narrow gap in r²SCAN of a compound of Sb, Te, Hg or Tl can be too wide as well as too narrow."]}, "run_times": {"this_property": ["r²SCAN DFPT Raman tensors and χ⁽²⁾ with their ground state (12 atoms, 4×4×4 k-mesh, further k-points of its own for the field's response): 3.3 min on 16 vCPUs (Intel Xeon).", "r²SCAN DFPT Γ-point phonons, permittivity and Born charges with their ground state (12 atoms, 54 k-points, further k-points of its own for the field's response): 68 s on 4 vCPUs (AMD EPYC 9R45).", "Together these used 58 vCPU-minutes."]}}